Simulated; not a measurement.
{"formula": "HfZrIr2Sb2", "space_group": "Pm", "property": "spin–orbit splittings at the band edges", "method": {"name": "r²SCAN with spin–orbit coupling", "program": "dft", "known_error": "In our tests on 11 semiconductors with no atom heavier than tellurium, r²SCAN's split-off energies were typically 5% under the measured ones (in Carrier and Wei, arXiv:cond-mat/0403409), while its gaps are usually too narrow, and its spin splittings have had only one test against measurement (Sakano et al., arXiv:1205.3005)."}, "notes": ["The bands, and so the gap, were made self-consistent with spin–orbit coupling, with no atom moved.", "The remaining notes are on the crystal's structure and ground state.", "The gap in r²SCAN is typically 20 to 30% too narrow, by our tests.", "With spin–orbit coupling a gap in r²SCAN is usually too narrow, so it needn't be nearer the real one than the gap without."], "caution": "The crystal's structure or ground state is in some doubt; see the notes after the results.", "structure": {"cell": {"a": 8.931, "b": 4.465, "c": 13.396, "beta": 109.47}, "sites": [["Hf", "1a", 0, 0, 0], ["Hf", "1a", 0.2498, 0, 0.5004], ["Hf", "1a", 0.4998, 0, 0], ["Hf", "1b", 0.1252, 0.5, 0.7504], ["Zr", "1a", 0.7504, 0, 0.5006], ["Zr", "1b", 0.3748, 0.5, 0.2501], ["Zr", "1b", 0.6252, 0.5, 0.7506], ["Zr", "1b", 0.8751, 0.5, 0.2501], ["Ir", "1a", 0.1876, 0, 0.8752], ["Ir", "1a", 0.4365, 0, 0.3758], ["Ir", "1a", 0.688, 0, 0.8764], ["Ir", "1a", 0.939, 0, 0.3758], ["Ir", "1b", 0.062, 0.5, 0.1239], ["Ir", "1b", 0.3111, 0.5, 0.625], ["Ir", "1b", 0.5617, 0.5, 0.124], ["Ir", "1b", 0.8143, 0.5, 0.6262], ["Sb", "1a", 0.1249, 0, 0.2499], ["Sb", "1a", 0.3745, 0, 0.7503], ["Sb", "1a", 0.6247, 0, 0.2499], ["Sb", "1a", 0.876, 0, 0.7509], ["Sb", "1b", 0.0008, 0.5, 0.5006], ["Sb", "1b", 0.2498, 0.5, 0.9996], ["Sb", "1b", 0.4996, 0.5, 0.5007], ["Sb", "1b", 0.75, 0.5, 0.0002]], "relaxed_in": "r²SCAN", "starting_structure": "a calculated one from the Open Quantum Materials Database"}, "values": {"r²SCAN_gap_without_the_coupling_eV": 1.66, "r²SCAN_gap_with_the_coupling_eV": 1.51, "valence_top_at": "Γ", "conduction_bottom_at": "Γ", "valence_spin_splitting_meV": 8, "conduction_spin_splitting_meV": 0, "conduction_spin_splitting_coefficient_α_eV_Å": "under 0.05"}, "ground_state": {"method": "r²SCAN", "program": "dft", "energy_above_hull_meV_per_atom": 0, "magnetic_order": "none"}, "notes_on_the_results": {"notes": ["Without the coupling, the valence edge at Γ has three levels within 4.7 meV. With it, the second pair of levels there lies 1.5 meV lower than the first, and the third 514 meV lower. The closest fit to one threefold level has a split-off energy of 513 meV. That doesn't count as a value, since without the coupling another level lies 396 meV lower, and the coupling here may be strong enough to mingle the two.", "Without the coupling, the conduction edge isn't a threefold level that lies clear of the other bands, so it gets no split-off energy.", "Spins at the valence edge: the band's two branches lie 8.2 meV apart. The edge lies 0.031 Å⁻¹ from Γ, where time reversal makes them meet, and under 1 meV higher than the band there. At Γ the level is fourfold, or nearly, so no one linear coefficient describes it. In the directions that were tried, a step of 0.004 Å⁻¹ parts the two levels nearest the gap as an α of up to 0.12 eV Å would, which doesn't count.", "Spins at the conduction edge: the band's two branches lie within 1 meV of each other. Near Γ they have no splitting that is linear in k, or one with a coefficient under 0.05 eV Å. The fit gives about 0.006, which is too small to be resolved here.", "The remaining notes are on the crystal's structure and ground state.", "The ground state's band edges weren't searched for again with spin–orbit coupling, so its gap with that may be too wide."]}, "run_times": {"this_property": ["r²SCAN+SOC single point with band energies (24 atoms, 18 k-points, with a search for the band edges over many further k-points): 6.1 min on 16 vCPUs (AMD EPYC)."]}}